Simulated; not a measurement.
{"material": "Ta(110) on In₂O₃(110) (bixbyite structure)", "family": "metal films on ceramics with which they would react", "design": {"metal": "Ta(110)", "substrate": "In2O3(110)"}, "interface": "Ta(110) on In₂O₃(110) (bixbyite structure)", "metal_structure": "bcc", "model": "A clean film on a clean face, at 0 K. It is strained to a common cell with at least six of its atoms to a layer, and never to a smaller one or a multiple of that, even where the two lattices match, so it usually meets the face at many different sites. The work of adhesion is the work to part them, or twice the metal's surface energy if that is less. The contact angle follows from it by the Young–Dupré equation.", "method": "r²SCAN+rVV10 with PAW at 450 eV, in the DFT code. The learned potential PET-MAD searched for the face's reconstruction and the film's placing, and DFT relaxed the lowest that it found, with the ceramic's lower half held and the film's outer layers rigid. There is no dipole correction. Each material's crystal and surface energy, and an insulator's band edges, were calculated once beforehand, and aren't among this design's timed runs.", "check_against_measurements": {"summary": "This method failed its check. On 45 pairs that would react, changes in the work of adhesion were 1.3 J/m² from those of liquid drops, mostly read at second hand, where 0.45 was allowed and predicting none gives 0.94. Under half of the large changes had the right sign. The drops' works were divided by 0.78, for temperature. A real drop lies on the products of its reaction, while this film lies on the unreacted crystal. The angle was not scored, and the height and any barrier are unchecked.", "properties": {}}, "warnings": ["A barrier below about 1 eV may be no barrier at all, since r²SCAN's Fermi level stops near its own conduction edge, which lies up to 0.8 eV below HSE06's."], "caution": "Some of these results are doubtful; see the notes after them.", "work_of_adhesion_J_per_m2": 3.3, "work_to_part_J_per_m2": 3.3, "work_to_part_before_sides_relax_J_per_m2": 6.56, "work_to_part_by_PET_MAD_J_per_m2": 3.03, "contact_angle_degrees": 81, "metal_surface_energy_J_per_m2": 2.86, "ceramic_surface_energy_mean_of_both_faces_J_per_m2": 1.53, "first_layer_above_highest_ceramic_atom_angstrom": 1.22, "first_layer_to_nearest_ceramic_atom": {"Ta–O": {"least_angstrom": 1.97, "mean_angstrom": 2.37}, "Ta–In": {"least_angstrom": 2.68, "mean_angstrom": 3.03}}, "in_the_top_angstrom_of_a_cell_of_the_bare_face": "6 O and 4 In", "area_angstrom2": 72.5, "film_principal_strains": [0.0245, 0.0245], "angle_as_laid_between_film_shortest_in_plane_bond_and_face_shortest_repeat_degrees": 0.0, "k_mesh": [3, 3, 1], "electron_barrier_with_HSE06_edges_eV": -0.64, "ceramic_HSE06_gap_on_its_mesh_eV": 2.65, "barrier_range_over_the_middle_atoms_eV": 0.74, "barrier_definition": "The bulk's HSE06 conduction edge, lined up on the electrostatic potential at the slab's middle atoms, less the slab's r²SCAN+rVV10 Fermi level. The range is the span of those atoms' line-ups. That span is between single sites of a thin, relaxed slab, and isn't the mean's error. In 173 test designs the innermost atoms alone moved the mean by at most about 0.25 eV.", "bulk_HSE06_and_r2SCAN_edges_seconds_on_16_CPUs": 905, "structure_relaxed_by_PET_MAD": {"cell_angstrom": [[-2.924, 8.27, 0.0], [-8.772, 0.0, 0.0], [0.0, 0.0, 33.104]], "elements": ["O", "O", "In", "O", "In", "In", "O", "In", "O", "O", "In", "O", "O", "O", "In", "In", "O", "O", "O", "In", "O", "O", "In", "O", "In", "In", "O", "In", "O", "O", "In", "O", "O", "O", "In", "In", "O", "O", "O", "In", "O", "O", "In", "O", "In", "In", "O", "In", "O", "O", "In", "O", "O", "O", "In", "In", "O", "O", "O", "In", "O", "O", "In", "O", "In", "In", "O", "In", "O", "O", "In", "O", "O", "O", "In", "In", "O", "O", "O", "In", "Ta", "Ta", "Ta", "Ta", "Ta", "Ta", "Ta", "Ta", "Ta", "Ta", "Ta", "Ta", "Ta", "Ta", "Ta", "Ta", "Ta", "Ta", "Ta", "Ta", "Ta", "Ta", "Ta", "Ta", "Ta", "Ta", "Ta", "Ta", "Ta", "Ta", "Ta", "Ta", "Ta", "Ta", "Ta", "Ta"], "positions_angstrom": [[-2.297, 0.1, 5.5], [-5.029, 2.054, 5.558], [-7.102, 1.827, 5.794], [-2.67, 5.756, 5.714], [-7.319, 8.248, 5.914], [-10.227, 4.133, 5.922], [-9.108, 2.392, 5.707], [-4.64, 6.4, 6.093], [-6.766, 6.178, 6.046], [-9.488, 8.102, 6.023], [-1.639, 1.166, 7.237], [-9.19, 5.175, 7.426], [-6.83, 2.932, 7.524], [-2.48, 3.176, 7.482], [-4.596, 2.817, 7.577], [-10.438, 6.943, 7.495], [-4.889, 4.915, 7.729], [-3.763, 0.78, 7.808], [-3.724, 7.526, 7.733], [-7.096, 5.075, 7.827], [-9.633, 8.266, 9.02], [-0.692, 1.842, 9.082], [-10.03, 3.982, 9.168], [-6.516, 6.555, 9.336], [-7.315, 2.078, 9.428], [-4.37, 6.202, 9.388], [-2.23, 5.849, 9.417], [-4.593, 0.147, 9.639], [-5.168, 2.296, 9.661], [-7.938, 4.162, 9.713], [-10.425, 7.364, 10.9], [-4.986, 4.893, 11.02], [-2.061, 3.374, 11.035], [-3.862, 7.481, 11.066], [-1.264, 1.314, 11.177], [-7.112, 5.449, 11.177], [-3.351, 0.905, 11.279], [-7.818, 1.244, 11.336], [-8.344, 7.261, 11.34], [-4.188, 2.961, 11.419], [-8.058, 4.24, 12.685], [-10.733, 6.234, 12.706], [-4.183, 6.061, 12.7], [-5.424, 1.921, 12.961], [-1.447, 4.134, 12.945], [-4.374, 0.003, 12.947], [-6.262, 6.362, 13.082], [-7.51, 2.194, 13.218], [-0.941, 2.03, 13.247], [-3.599, 4.031, 13.372], [-7.494, 5.305, 14.523], [-3.354, 0.997, 14.626], [-3.852, 6.947, 14.649], [-8.311, 7.33, 14.69], [-10.41, 6.984, 14.698], [-4.591, 2.834, 14.772], [-7.837, 0.812, 14.954], [-9.622, 4.899, 14.911], [-6.724, 3.417, 15.027], [-1.274, 0.834, 14.947], [-3.75, 4.075, 16.541], [-6.54, 5.948, 16.471], [-7.132, 8.091, 16.311], [-9.595, 2.362, 16.492], [-4.334, 6.161, 16.625], [-7.375, 2.163, 16.65], [-5.277, 1.645, 16.443], [-1.607, 4.306, 16.757], [-10.921, 6.452, 16.798], [-2.083, -0.118, 16.818], [-4.312, 2.557, 18.107], [-8.05, 1.072, 18.406], [-8.038, 8.076, 18.369], [-6.357, 3.269, 18.429], [-7.026, 5.422, 18.455], [-1.517, 1.288, 18.246], [-8.975, 4.46, 18.327], [-4.221, 6.387, 19.167], [-2.442, 3.982, 19.404], [-10.191, 7.267, 18.541], [-9.927, 14.224, 21.143], [-8.967, 11.453, 20.431], [-6.606, 13.306, 20.542], [-7.91, 8.526, 20.295], [-5.758, 10.453, 20.567], [-12.293, 12.453, 20.306], [-4.729, 7.72, 20.624], [-11.231, 9.602, 20.452], [-13.066, 15.119, 21.197], [-11.508, 14.654, 23.178], [-10.573, 11.868, 22.873], [-8.202, 13.694, 23.015], [-9.589, 9.189, 22.887], [-7.315, 10.976, 22.898], [-5.059, 12.801, 22.964], [-6.331, 8.28, 22.933], [-4.079, 10.098, 22.89], [-3.206, 7.371, 22.994], [-9.916, 14.211, 25.274], [-8.941, 11.454, 25.274], [-6.667, 13.292, 25.274], [-7.966, 8.697, 25.274], [-5.692, 10.535, 25.274], [-12.19, 12.373, 25.274], [-4.718, 7.778, 25.274], [-11.215, 9.616, 25.274], [-13.164, 15.13, 25.274], [-11.54, 14.67, 27.604], [-10.565, 11.914, 27.604], [-8.291, 13.751, 27.604], [-9.591, 9.157, 27.604], [-7.317, 10.995, 27.604], [-5.042, 12.832, 27.604], [-6.342, 8.238, 27.604], [-4.068, 10.076, 27.604], [-3.093, 7.319, 27.604]]}, "structure_relaxed_by_DFT": {"cell_angstrom": [[-2.924, 8.27, 0.0], [-8.772, 0.0, 0.0], [0.0, 0.0, 33.104]], "elements": ["O", "O", "In", "O", "In", "In", "O", "In", "O", "O", "In", "O", "O", "O", "In", "In", "O", "O", "O", "In", "O", "O", "In", "O", "In", "In", "O", "In", "O", "O", "In", "O", "O", "O", "In", "In", "O", "O", "O", "In", "O", "O", "In", "O", "In", "In", "O", "In", "O", "O", "In", "O", "O", "O", "In", "In", "O", "O", "O", "In", "O", "O", "In", "O", "In", "In", "O", "In", "O", "O", "In", "O", "O", "O", "In", "In", "O", "O", "O", "In", "Ta", "Ta", "Ta", "Ta", "Ta", "Ta", "Ta", "Ta", "Ta", "Ta", "Ta", "Ta", "Ta", "Ta", "Ta", "Ta", "Ta", "Ta", "Ta", "Ta", "Ta", "Ta", "Ta", "Ta", "Ta", "Ta", "Ta", "Ta", "Ta", "Ta", "Ta", "Ta", "Ta", "Ta", "Ta", "Ta"], "positions_angstrom": [[-2.297, 0.1, 5.5], [-5.029, 2.054, 5.558], [-7.102, 1.827, 5.794], [-2.67, 5.756, 5.714], [-7.319, 8.248, 5.914], [-10.227, 4.133, 5.922], [-9.108, 2.392, 5.707], [-4.64, 6.4, 6.093], [-6.766, 6.178, 6.046], [-9.488, 8.102, 6.023], [-1.639, 1.166, 7.237], [-9.19, 5.175, 7.426], [-6.83, 2.932, 7.524], [-2.48, 3.176, 7.482], [-4.596, 2.817, 7.577], [-10.438, 6.943, 7.495], [-4.889, 4.915, 7.729], [-3.763, 0.78, 7.808], [-3.724, 7.526, 7.733], [-7.096, 5.075, 7.827], [-9.633, 8.266, 9.02], [-0.692, 1.842, 9.082], [-10.03, 3.982, 9.168], [-6.516, 6.555, 9.336], [-7.315, 2.078, 9.428], [-4.37, 6.202, 9.388], [-2.23, 5.849, 9.417], [-4.593, 0.147, 9.639], [-5.168, 2.296, 9.661], [-7.938, 4.162, 9.713], [-10.425, 7.364, 10.9], [-4.986, 4.893, 11.02], [-2.061, 3.374, 11.035], [-3.862, 7.481, 11.066], [-1.264, 1.314, 11.177], [-7.112, 5.449, 11.177], [-3.351, 0.905, 11.279], [-7.818, 1.244, 11.336], [-8.344, 7.261, 11.34], [-4.188, 2.961, 11.419], [-8.066, 4.238, 12.665], [-10.734, 6.229, 12.688], [-4.184, 6.058, 12.708], [-5.429, 1.929, 12.938], [-1.451, 4.127, 12.961], [-4.38, 0.006, 12.955], [-6.267, 6.358, 13.053], [-7.513, 2.194, 13.228], [-0.946, 2.02, 13.228], [-3.605, 4.023, 13.355], [-7.502, 5.306, 14.514], [-3.355, 0.993, 14.604], [-3.861, 6.942, 14.63], [-8.322, 7.325, 14.666], [-10.418, 6.973, 14.7], [-4.6, 2.837, 14.768], [-7.841, 0.799, 14.93], [-9.634, 4.893, 14.908], [-6.742, 3.412, 15.0], [-1.279, 0.828, 14.941], [-3.775, 4.073, 16.522], [-6.556, 5.938, 16.435], [-7.13, 8.08, 16.295], [-9.614, 2.352, 16.456], [-4.345, 6.158, 16.619], [-7.391, 2.158, 16.631], [-5.292, 1.638, 16.403], [-1.629, 4.304, 16.768], [-10.93, 6.457, 16.79], [-2.078, -0.123, 16.808], [-4.302, 2.517, 18.071], [-8.085, 1.095, 18.392], [-8.007, 8.129, 18.333], [-6.34, 3.202, 18.413], [-7.055, 5.358, 18.411], [-1.53, 1.301, 18.23], [-8.97, 4.368, 18.305], [-4.183, 6.403, 19.219], [-2.455, 4.031, 19.387], [-10.191, 7.31, 18.519], [-9.934, 14.171, 21.084], [-8.987, 11.438, 20.395], [-6.624, 13.276, 20.592], [-7.865, 8.512, 20.258], [-5.776, 10.447, 20.561], [-12.311, 12.416, 20.299], [-4.709, 7.735, 20.65], [-11.197, 9.59, 20.452], [-12.955, 15.147, 21.161], [-11.474, 14.66, 23.147], [-10.576, 11.88, 22.839], [-8.197, 13.711, 22.986], [-9.571, 9.184, 22.865], [-7.306, 10.989, 22.883], [-5.046, 12.804, 22.932], [-6.31, 8.296, 22.91], [-4.068, 10.103, 22.866], [-3.163, 7.371, 22.953], [-9.901, 14.226, 25.193], [-8.926, 11.47, 25.193], [-6.652, 13.307, 25.193], [-7.952, 8.713, 25.193], [-5.678, 10.551, 25.193], [-12.175, 12.388, 25.193], [-4.703, 7.794, 25.193], [-11.2, 9.632, 25.193], [-13.15, 15.145, 25.193], [-11.525, 14.686, 27.523], [-10.55, 11.929, 27.523], [-8.276, 13.767, 27.523], [-9.576, 9.172, 27.523], [-7.302, 11.01, 27.523], [-5.028, 12.848, 27.523], [-6.327, 8.253, 27.523], [-4.053, 10.091, 27.523], [-3.078, 7.335, 27.523]]}, "notes_on_the_results": {"known_limit": "The size of a negative barrier is unsure. Such a value says only that this method finds no barrier, with r²SCAN+rVV10's Fermi level above even HSE06's bulk conduction edge. Electrons can then enter the ceramic and bend its bands over 1 to 3 nm, so the value depends on the depth at which it's read, which here is the middle of a thin slab. On TiO₂ and titanates, and less so on NaTaO₃ and WO₃, a negative value may come more from the line-up than from bending, as it depends on which atoms place the edge. Which atoms place the edge correctly wasn't established.", "warnings": ["The ceramic's highest atom, from which the height is taken, is one O that stands 0.88 Å higher than the top of the bare face. It needn't have risen alone.", "The ceramic itself would cleave for less than the work of adhesion, at 3.06 J/m².", "By PET-MAD's energies of known phases, these two would react, by 0.59 eV an atom. This is their contact before any new phase has grown."]}, "run_times": ["search of a film's placings with PET-MAD (116 atoms): 176 s on 16 vCPUs (AMD EPYC).", "r²SCAN+rVV10 relaxation of a slab, 6 runs (36 to 116 atoms): 26 to 1,065 s each on 16 vCPUs (AMD EPYC).", "r²SCAN+rVV10 levels of a slab (116 atoms): 82 s on 16 vCPUs (AMD EPYC)."]}